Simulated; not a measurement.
{"property": "binding of a point defect to a dislocation", "host": "SiC", "host_structure": "zinc-blende", "dislocation": "Lomer edge dislocation", "burgers_vector": "1/2⟨110⟩, 3.08 Å long", "line": "⟨110⟩", "glide_plane": "{001}", "core": "C core", "form": "5/7 ring (rings as seen along the line)", "defect": "Cl in place of C", "series": ["Substitutes for C, and its vacancy, at the Lomer edge dislocation (C core) in 3C-SiC, by defect", "Cl in place of C at the dislocations of 3C-SiC, by dislocation"], "definition": "The defect's energy in the perfect crystal less that at its best place found at the core, each over the same cell without it, so that a positive value means attraction. The defect is defined by the atoms added and removed, and may take any shape. The main value has the Fermi level at the middle of each method's own gap, and on each side the charge that HSE06 makes stable there, among those found. The cores' own bands keep their filling.", "cell": "A periodic cell of 560 atoms, 12.3 Å long along the line, has two straight dislocations of opposite sign. Each lies 15 Å from the nearest other, and the cell was strained to cancel its mean stress, except along the line. The two cores are chemically unlike. One dislocation takes the defect.", "method": "Plane-wave PAW DFT in our DFT code, at 0 K, with no vibrations or spin–orbit coupling. Every run has a cutoff of 330 eV (the middle of its fade, and below the program's default for many elements) and Gaussian smearing of 0.01 eV. r²SCAN relaxed the structures, at its own lattice. The values in HSE06 and a dielectric-dependent r²SCAN hybrid (15.3% exact exchange, which is 1/ε∞ in r²SCAN) are single points on those. Each supercell's energy follows our DFT code's search for lower electronic states, magnetic ones included. The reference is a perfect supercell of 576 atoms with the same length along the line. Forces are under 0.02 eV/Å, at the k-point (¼, ¼, ¼). Charged cells have Kumagai and Oba's correction, with r²SCAN's static permittivity (a mean of 9.8), and the two cells are aligned by the potential at the atoms farthest from the cores. A charge counts only where our own test finds its carriers bound to the defect, and not spread through the cell or along a core. A carrier that only a hybrid's own relaxation would trap is missed.", "search": "At the core the learned potential PET-MAD made 55 relaxations, from unlike sites and from random leaps. At each charge of the main search another learned potential relaxed 34 starts. DFT relaxed 27 structures: the lowest of those and some sites picked for their strain or bonding, and at other charges its own lowest and some with a bond opened. The perfect crystal was searched likewise, with 4 in DFT.", "known_errors": "This kind of calculation missed its small check against measurements. In Si, r²SCAN binds neutral O 44% and neutral B 90% more strongly than measured, and neutral Au 53% more weakly, though measurements average over sites. A weaker check of sites, mostly against images of nitride alloys, passed with 9 of 10: in eight cases in GaN, AlN and diamond (four from one experiment) r²SCAN puts the solute on the observed side of the core, as its size alone would, and in GaN it picks the dislocation that gathers more Al, but not the one that gathers more Mg. Binding energies in other hosts, and the charge levels, are unchecked. In 15 repeats, a cell with 1.8 times the atoms changed r²SCAN's binding by 0.025 eV (3%) on average, and by up to 0.08 eV (20%) for a charged dopant in GaAs. In 5, a longer line changed it by 0.016 eV (1%) on average. In 29 random cases, two searches from different seeds, one twice as wide and neither with exchanges of atoms, gave main values within 0.05 eV in 25. For a vacancy and an interstitial in SiC they differed by 0.6 and 0.7 eV (19 and 66%). In 6 cases the energy at some charge differed by over 0.1 eV, so the other charges and the levels are less sure. On 67 bindings in 14 semiconductors, r²SCAN in VASP differed by 0.024 eV (2%) on average, and at most by 0.18 eV (43%), for Cu in InP. That leaves out five in which VASP ended in another spin state, and those in which it gave no value. In 58 tests of r²SCAN, PBEsol and RPBE on small cells, these settings gave forces within 0.5% of those at 600 eV with the default cores.", "doubts": ["Some of these results are doubtful; see the notes after them."], "charge": {"at_the_core": 3, "in_the_perfect_crystal": 3}, "binding_energy_eV": {"r²SCAN": 1.25, "HSE06": 1.3, "dielectric-dependent r²SCAN hybrid": 1.27}, "by_charge": {"+3": {"r²SCAN at the core": "4 Si at 2.33–2.61 Å, 0.0 μB", "r²SCAN in the perfect crystal": "4 Si at 2.29 Å, 0.0 μB", "binding_eV": {"r²SCAN": 1.25, "HSE06": 1.3}}, "+2": {"r²SCAN at the core": "3 Si at 2.19–2.30 Å, 1.0 μB", "r²SCAN in the perfect crystal": "4 Si at 2.31 Å, 1.0 μB", "binding_eV": {"r²SCAN": 1.41, "HSE06": 1.37}}, "+1": {"r²SCAN at the core": "3 Si at 2.19–2.31 Å, 0.0 μB", "r²SCAN in the perfect crystal": "4 Si at 2.32–2.33 Å, 0.0 μB", "binding_eV": {"r²SCAN": 1.62, "HSE06": 1.58}}, "0": {"r²SCAN at the core": "2 Si at 2.00–2.44 Å, 1.0 μB, but not stable while the clean core is neutral, so the core itself may hold these carriers", "r²SCAN in the perfect crystal": "leaves electrons in a band"}, "−1": {"r²SCAN at the core": "3 Si at 1.99–2.47 Å, 0.0 μB, but not stable while the clean core is neutral, so the core itself may hold these carriers", "r²SCAN in the perfect crystal": "not calculated"}, "−3": {"r²SCAN at the core": "leaves electrons in a band", "r²SCAN in the perfect crystal": "not calculated"}}, "charge_levels": {"about": "Transitions between the charges that count, in eV above the perfect crystal's valence edge, so with no shallow, hydrogen-like ones. HSE06 has only the charges that r²SCAN makes stable, or nearly so, in or near its gap, at the core or in the crystal. The core's are given only within the window in which the clean core stays neutral, as judged by the clean array's bands and by opening a bond to trap two carriers.", "r²SCAN": {"crystal's_gap": 1.72, "in_the_perfect_crystal": {"+3/+2": 0.97, "+2/+1": 1.29}, "window": [0.34, 1.66], "at_the_core": {"+3/+2": 0.81, "+2/+1": 1.08}, "binding_eV_with_the_Fermi_level_at_the_window's_ends": [1.25, 1.62]}, "HSE06": {"crystal's_gap": 2.23, "in_the_perfect_crystal": {"+3/+2": 1.43, "+2/+1": 1.76}, "window": [0.34, 2.18], "at_the_core": {"+3/+2": 1.35, "+2/+1": 1.55}, "binding_eV_with_the_Fermi_level_at_the_window's_ends": [1.3, 1.58]}}, "by_place": {"about": "r²SCAN's binding at each unlike place that it relaxed, with the charge +1 there and in the perfect crystal. ", "columns": ["x from the core's middle (Å)", "y", "the clean site's volume (% over the crystal's)", "nearest atoms", "binding (eV)"], "rows": [[-3.8, 0.1, 5.2, "3 Si at 2.19–2.31 Å"], [0.0, -4.4, 10.1, "4 Si at 2.32–2.59 Å", 1.48], [1.8, -2.1, 12.5, "4 Si at 2.31–2.81 Å", 1.31], [0.9, -2.1, 12.5, "3 Si at 2.02–2.49 Å", 1.27], [1.0, 0.2, -4.6, "3 Si + 1 C at 2.08–2.36 Å", 0.56], [7.7, -6.7, 0.0, "4 Si at 2.24–2.37 Å", 0.11, "between the dislocations"], [0.0, 2.7, -13.3, "4 Si at 2.18–2.26 Å", -0.98]]}, "structures_in_r²SCAN": {"about": "Of the main states. Atoms are given in Å from the guest, with z along the line, and at the core y normal to {001}. The crystal's nearest neighbours are 1.89 Å apart. A Löwdin charge depends on its basis, and suits only a comparison of the two places.", "clean_core": {"period_ang": 3.08, "in_6.16_ang_of_line": {"rings_of_3_4_5_or_7_atoms": {"5": 4, "7": 4}, "atoms_without_their_four_usual_neighbours": {"C bonded to 1 C and 3 Si": 4}}, "shortest_and_longest_bonds_ang": {"Si–C": [1.79, 2.07], "C–C": [1.64, 1.64]}, "least_and_greatest_bond_angle_deg": [92, 129]}, "at_the_core": {"ang_from_the_core's_middle": 2.7, "side": "away from the extra half-plane (stretched)", "clean_site's_Voronoi_volume_percent_over_the_crystal's": 12.5, "clean_site's_neighbours": {"Si": 4}, "electron's_potential_energy_at_the_clean_site_over_the_far_atoms'_eV": -0.64, "nearest_atoms": "4 Si at 2.33–2.61 Å", "ang_off_its_site": 0.01, "host_atoms_that_moved_over_0.3_bonds": 0, "Lowdin_charge_e": 0.06, "moment_added_to_the_cell_muB": 0.0, "charge_correction_eV": 0.82, "atoms": ["Cl 0.00 0.00 0.00", "Si 0.35 1.36 -1.85", "Si 0.35 1.36 1.85", "Si 1.87 -1.39 0.00", "Si -2.25 -1.32 0.00", "C 0.05 0.02 3.09", "C 0.05 0.02 -3.09", "C -0.94 2.57 -1.53", "C -0.94 2.57 1.53", "C 1.47 -2.31 1.55", "C 1.47 -2.31 -1.55", "C -1.81 -2.23 1.55", "C -1.81 -2.23 -1.55", "C 3.27 -0.12 0.00", "C 2.07 2.19 -1.56", "C 2.07 2.19 1.56"]}, "in_the_perfect_crystal": {"nearest_atoms": "4 Si at 2.29 Å", "ang_off_its_site": 0.0, "host_atoms_that_moved_over_0.3_bonds": 0, "Lowdin_charge_e": 0.15, "moment_added_to_the_cell_muB": 0.0, "charge_correction_eV": 0.86, "atoms": ["Cl 0.00 0.00 0.00", "Si -1.08 0.77 -1.86", "Si -1.08 0.77 1.86", "Si 0.00 -2.29 0.00", "Si 2.16 0.77 0.00", "C 0.00 0.00 3.10", "C 0.00 0.00 -3.10", "C 2.69 0.00 1.56", "C 0.90 -2.54 1.56", "C 2.69 0.00 -1.56", "C 0.90 -2.54 -1.56", "C 1.79 2.54 0.00", "C -1.80 -2.54 0.00", "C -2.70 0.00 -1.55", "C -0.90 2.54 1.55", "C -2.70 0.00 1.55", "C -0.90 2.54 -1.55"]}}, "notes_on_the_results": {"doubts": ["So whatever happens over about 5 Å from a core may owe more to the cell than to a lone dislocation."]}, "run_times": ["r²SCAN relaxation of the host alone in the dipole's cell, with a search for lower electronic states, in our DFT code (560 atoms): 261 s on 16 vCPUs (AMD EPYC).", "a search of a defect's sites and shapes, with the learned potential PET-MAD, 2 runs (560 to 576 atoms): 228 to 258 s each on 16 vCPUs (AMD EPYC, Intel Xeon).", "r²SCAN relaxation of the defect in the dipole's cell, with a search for lower electronic states, in our DFT code, 27 runs (560 atoms): 20 to 89 s each on one H100.", "relaxations with a learned potential, and not DFT, 11 runs (560 to 576 atoms): 4 to 10 s each on one shared H100.", "r²SCAN relaxation of the host after the guest has left, in the dipole's cell, with a search for lower electronic states, in our DFT code, 6 runs (560 atoms): 19 to 26 s each on one H100.", "HSE06 single point of the defect in the dipole's cell, with a search for lower electronic states, in our DFT code, 5 runs (560 atoms): 30 to 38 s each on one H100.", "HSE06 single point of the host alone in the dipole's cell, with a search for lower electronic states, in our DFT code (560 atoms): 32 s on one H100.", "r²SCAN relaxation of carriers that the clean core traps, in the dipole's cell, with a search for lower electronic states, in our DFT code, 2 runs (560 atoms): 290 to 336 s each on 16 vCPUs (AMD EPYC).", "dielectric-dependent r²SCAN hybrid single point of the defect in the dipole's cell, with a search for lower electronic states, in our DFT code (560 atoms): 38 s on one H100.", "dielectric-dependent r²SCAN hybrid single point of the host alone in the dipole's cell, with a search for lower electronic states, in our DFT code (560 atoms): 39 s on one H200.", "r²SCAN relaxation of the host alone in the perfect supercell, with a search for lower electronic states, in our DFT code (576 atoms): 245 s on 16 vCPUs (AMD EPYC).", "r²SCAN relaxation of the defect in the perfect supercell, with a search for lower electronic states, in our DFT code, 4 runs (576 atoms): 19 to 36 s each on one H100.", "HSE06 single point of the defect in the perfect supercell, with a search for lower electronic states, in our DFT code, 3 runs (576 atoms): 30 to 31 s each on one H100.", "HSE06 single point of the host alone in the perfect supercell, with a search for lower electronic states, in our DFT code (576 atoms): 29 s on one H200.", "dielectric-dependent r²SCAN hybrid single point of the defect in the perfect supercell, with a search for lower electronic states, in our DFT code (576 atoms): 39 s on one H100.", "dielectric-dependent r²SCAN hybrid single point of the host alone in the perfect supercell, with a search for lower electronic states, in our DFT code (576 atoms): 36 s on one H200."]}